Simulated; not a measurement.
{"formula": "MgCoMnO4", "space_group": "P2/m", "property": "dielectric response", "method": {"name": "r²SCAN+U (U = 2.3 eV on Co and 1.7 eV on Mn) finite displacements for the vibrations and the Born charges, by forces and Berry phases, and HSE06 perturbation theory for the electronic permittivity, at 0 K, in its magnetic order", "program": "dft", "known_error": "In our tests of this method on magnetic insulators in which HSE06 gave a value, most of them with a U, the electronic permittivity was typically 5% from the measured one (12 crystals, whose mean errors reached 10%), and the static one typically 7% (15, many measured at room temperature, whose mean errors reached 21%)."}, "notes": ["Perturbation theory here doesn't take r²SCAN with spin, so the electronic permittivity is HSE06's, on the same structure.", "The indices and the reflectance, at normal incidence, hold well below the gap and above the vibrations, and the polarisability is by Clausius and Mossotti's relation. A single permittivity is a mean over directions, and the single index and the reflectance follow from the mean electronic permittivity. The principal indices are listed lowest first, and the birefringence is their spread.", "Tensors have x along a and y in the plane of a and b, and a Born tensor is that of the atom at its site's listed position, with a row for each direction of the field. An element's sites are numbered in the structure's order.", "The listed frequencies are harmonic, at Γ and transverse, with each degenerate set given once. Stability away from Γ wasn't calculated.", "The remaining notes are on the crystal's structure and ground state.", "In our tests on oxides, the gap in r²SCAN with a U missed measured ones by 0.5 eV on average, and was about as often too wide as too narrow.", "r²SCAN+U can choose the wrong magnetic order, or give one to a crystal that really has none."], "caution": "The crystal's structure or ground state is in some doubt; see the notes after the results.", "structure": {"cell": {"a": 5.175, "b": 2.913, "c": 5.134, "beta": 108.88}, "sites": [["Mg", "1a", 0, 0, 0], ["Co", "1g", 0.5, 0, 0.5], ["Mn", "1f", 0, 0.5, 0.5], ["O", "2m", 0.2075, 0, 0.71], ["O", "2n", 0.2221, 0.5, 0.2692]], "relaxed_in": "r²SCAN+U (U = 2.3 eV on Co and 1.7 eV on Mn)", "starting_structure": "a calculated one from the Materials Project"}, "values": {"static_permittivity": 10.6, "electronic_permittivity": 4.46, "ionic_permittivity": 6.13, "refractive_index": 2.11, "principal_refractive_indices": [1.826, 2.098, 2.377], "birefringence": 0.551, "reflectance_below_the_gap": 0.128, "electronic_polarisability_Å3_per_formula_unit": 9.37, "static_permittivity_tensor": [[8.75, 0, -0.55], [0, 15.5, 0], [-0.55, 0, 7.5]], "electronic_permittivity_tensor": [[4.36, 0, -0.21], [0, 5.65, 0], [-0.21, 0, 3.38]], "born_charges_e": [{"site": "Mg", "mean": 2.05, "tensor": [[1.17, 0, -0.3], [0, 1.93, 0], [-0.08, 0, 3.06]]}, {"site": "Co", "mean": 2.07, "tensor": [[3.02, 0, 0.55], [0, 2.06, 0], [0.18, 0, 1.13]]}, {"site": "Mn", "mean": 3.63, "tensor": [[3.05, 0, -0.81], [0, 5.9, 0], [-0.6, 0, 1.95]]}, {"site": "O1", "mean": -1.97, "tensor": [[-1.47, 0, 0.02], [0, -3.17, 0], [0, 0, -1.27]]}, {"site": "O2", "mean": -1.91, "tensor": [[-2.14, 0, 0.26], [0, -1.77, 0], [0.25, 0, -1.8]]}], "infrared_active_frequencies_cm-1": [138, 197, 266, 270, 293, 402, 414, 438, 471, 522, 581, 592], "permittivity_that_each_adds": [0.17, 0.06, 0.04, 0.0, 0.45, 0.79, 3.12, 0.73, 0.11, 0.15, 0.26, 0.25], "other_optical_frequencies_cm-1": [328, 389, 463, 504, 574, 610], "highest_polar_longitudinal_frequency_cm-1": 704}, "ground_state": {"method": "r²SCAN+U", "program": "dft", "energy_above_hull_meV_per_atom": 30, "magnetic_order": "antiferromagnetic"}, "notes_on_the_results": {"notes": ["Of the 6.13 that the ions add to the mean permittivity, 3.12 comes from the vibration at 414 cm⁻¹ (kinetic energy 66% O and 30% Mn), 0.79 from that at 402 cm⁻¹ (55% Mg and 34% O) and 0.73 from that at 438 cm⁻¹ (72% O and 25% Mg). The lowest vibration that adds 0.1 or more is at 138 cm⁻¹ (52% Co, 23% Mn and 16% Mg), and adds 0.17. The polar vibrations' mean frequency, weighted by what each adds and taken over inverse squares, is 366 cm⁻¹.", "The lowest optical vibration's kinetic energy is 52% Co, 23% Mn and 16% Mg, and the highest one's 100% O.", "The structure's symmetry forbids piezoelectricity.", "For comparison, the crystal was relaxed again and calculated wholly in PBEsol, with a U of 3.32 eV on Co and 3.9 eV on Mn. Its volume there is 0.2% smaller. Its gap on the k-mesh is then 1.62 eV. That gives a mean electronic permittivity of 5.22 and a static one of 11.0, with the lowest vibration at 139 cm⁻¹. That relaxation, and any run in PBEsol with phonons or Berry phases, count in this record's times, but not in its values.", "The remaining notes are on the crystal's structure and ground state.", "In rougher runs, whose k-points may differ, another magnetic order lies only 0.5 meV per Co or Mn atom above the one that is given, and has a gap in r²SCAN+U that is about 0.3 eV narrower."]}, "run_times": {"this_property": ["r²SCAN+U finite-difference Γ-point phonons with their ground state (14 atoms, 120 k-points, spin-polarised): 4.4 min on 16 vCPUs (Intel Xeon).", "r²SCAN+U single point with Berry-phase polarisation, 15 runs (14 atoms, 180 k-points, spin-polarised): 10 to 45 s each on 16 vCPUs, summing to 6.8 min.", "HSE06 single point (14 atoms, 36 k-points, spin-polarised): 86 s on 16 vCPUs (AMD EPYC).", "HSE06 DFPT permittivity and Born charges with their ground state (14 atoms, 36 k-points, further k-points of its own for the field's response, spin-polarised): 6.3 min on 16 vCPUs (Intel Xeon).", "PBEsol+U single point, 4 runs (14 atoms, spin-polarised): from 9 s (40 k-points, light settings) to 12 s (70 k-points) on 4 vCPUs (Intel Xeon), summing to 42 s.", "PBEsol+U single point (14 atoms, 252 k-points, spin-polarised): 16 s on 16 vCPUs (Intel Xeon).", "PBEsol+U search for the lowest filling of the orbitals, 2 runs (14 atoms, 18 k-points, spin-polarised, light settings): 12 to 39 s each on 4 vCPUs (Intel Xeon).", "PBEsol+U relaxation (14 atoms, 70 k-points, spin-polarised, 6 steps): 6 s on 16 vCPUs (AMD EPYC).", "PBEsol+U single point with band energies, 3 runs (14 atoms, 252 k-points, spin-polarised): from 7 s (bands at 15 k-points) to 17 s (bands at 130 k-points) on 16 vCPUs, summing to 40 s.", "PBEsol+U DFPT Γ-point phonons, permittivity and Born charges with their ground state (14 atoms, 120 k-points, 480-point k-mesh for the field's response in a reduced basis, spin-polarised): 8.3 min on 32 vCPUs (Intel Xeon).", "Together these used 9.9 vCPU-hours."]}}